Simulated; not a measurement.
{"formula": "Hf5CoSn3", "space_group": "P6_3/mcm", "property": "Bader charges", "method": {"name": "r²SCAN, with Bader's analysis of the density", "program": "our DFT code", "known_error": "In our tests on over 100 crystals, our DFT code's and VASP's mean charges of an element differed by 0.01 e in the median, and by about 0.3 e at most, in perchlorates, where our DFT code's match a calculation with all the electrons."}, "notes": ["Sites are numbered by element in the order of the structure's list, and are given only where an element's atoms differ by 0.05 e or more.", "A Bader charge is not an oxidation state: in a salt it's usually smaller, and in an alloy it also counts how the atoms share the space.", "Our own script averages the atoms' charges, and gives any maximum of the density on a bond between two like atoms of a non-metal or metalloid to those atoms.", "Electrons between the atoms, as in an electride, count as an atom's unless the density has a maximum there.", "The values leave out spin–orbit coupling.", "The remaining notes are on the crystal's structure and ground state.", "r²SCAN puts the magnetic metals Cr, Fe and Co too low in energy beside many of their compounds, so one that has been made can seem unstable, most of all where that element is among its competing phases.", "r²SCAN can give a metal moments that are too large, or that the real one lacks, and can choose the wrong order."], "structure": {"cell": {"a": 8.564, "c": 5.766}, "sites": [["Hf", "4d", "1/3", "2/3", 0], ["Hf", "6g", 0.2498, 0, 0.25], ["Co", "2b", 0, 0, 0], ["Sn", "6g", 0.6045, 0, 0.25]], "relaxed_in": "r²SCAN", "starting_structure": "a calculated one from the Materials Project"}, "values": {"mean_charges_e": {"Hf": 1.18, "Co": -1.47, "Sn": -1.48}, "charges_of_unlike_sites_e": {"Hf1": 0.96, "Hf2": 1.33}, "mean_basin_volumes_Å3": {"Hf": 16.3, "Co": 18.3, "Sn": 27.7}}, "ground_state": {"method": "r²SCAN", "program": "our DFT code", "energy_above_hull_meV_per_atom": 18, "magnetic_order": "ferromagnetic"}, "run_times": {"this_property": ["Our DFT code, r²SCAN single point with Bader charges (18 atoms, 324 k-points, spin-polarised): 3.1 min on 16 vCPUs (Intel Xeon)."]}}